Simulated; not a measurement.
{"material": "amorphous Si₉₅Ti₅ oxide", "family": "silicate, aluminate and oxynitride glasses", "design": {"Al": 0, "Mg": 0, "Sr": 0, "La": 0, "Y": 0, "Sc": 0, "Ta": 0, "Ti": 5, "nitrogen": 0}, "nominal_atomic_percent": {"Si": 31.67, "Ti": 1.67, "O": 66.67}, "method": "A learned potential (a NEP fitted to r²SCAN) cooled 16 melts of about 399 atoms from 4130 K at 7 K/ps in LAMMPS. Anions were kept from pairing in the melts, and any percentage of N in the name is of the anions. The densities and neighbours are the potential's, at 300 K, over the 16 that stayed amorphous. The mean coordination counts the anions around a cation, which lie within 2.1 Å of Si and 2.55 Å of Ti. The neighbours are counted in the same way. The rest are means over small cells, which the potential quenched faster. r²SCAN in the DFT code relaxed the atoms without spin, in a cell whose volume the potential had set, and HSE06 was run on the result. A gap lies between a cell's highest filled and lowest empty levels at Γ, so tail and defect states count. The formation energy is from the elements' crystals and O₂ and N₂ molecules, with no correction. The quench is many orders of magnitude faster than any real melt's, and the glass has no hydrogen or pores, so a deposited film may be denser or lighter. This composition may crystallise or unmix when it is really melted.", "check_against_measurements": {"summary": "This method's density was compared with 56 measurements on bulk silicate, aluminate and oxynitride glasses, of which 23 were new after the potential's last refit. It was 4% low on average and 11% low at worst, in the only glass with Ta, and a change between two glasses was off by 3.7% (root mean square). Only one glass had Ti, and every one with nitrogen also had Mg, Sr, Sc, Y or La. The number density is the same quantity over the known mean mass, so it has the same errors. No deposited film was compared, and nor was any gap, formation energy or coordination number.", "properties": {"density": {"bar": "met", "least_change_taken_as_resolved": "8%"}, "number density": {"bar": "met", "least_change_taken_as_resolved": "8%"}}}, "density_g_per_cm3": {"mean": 2.198, "standard_error": 0.009}, "atoms_per_nm3": {"mean": 65.002, "standard_error": 0.267}, "mean_coordination": {"mean": 4.007, "standard_error": 0.003}, "formation_energy_ev_per_atom": {"mean": -2.934, "standard_error": 0.005}, "r2scan_gap_ev": {"mean": 4.35, "standard_error": 0.203}, "hse06_gap_ev": {"mean": 5.724, "standard_error": 0.218}, "each_glass_density_g_per_cm3": [2.177, 2.208, 2.176, 2.241, 2.232, 2.189, 2.179, 2.263, 2.14, 2.236, 2.159, 2.188, 2.238, 2.149, 2.195, 2.192], "neighbours": {"Si": {"O": {"number": 4.0, "distance_angstrom": 1.624}}, "Ti": {"O": {"number": 4.15, "distance_angstrom": 1.846}}}, "small_cells": {"asked": 6, "relaxed": 6, "with_hse06": 6, "whose_relaxation_ended_early": 0, "with_crystalline_order": 0}, "run_times": ["a learned potential's quench at 7 K/ps in LAMMPS, 4 melts to a run, 4 runs (399 atoms): 3,412 to 3,499 s each on 4 vCPUs (AMD EPYC).", "a learned potential's quench of 6 small cells in LAMMPS (81 atoms): 179 s on 4 vCPUs (AMD EPYC).", "r²SCAN relaxation (81 atoms): 34 s on 16 vCPUs (AMD EPYC).", "r²SCAN single point, 6 runs (81 atoms): 9 to 15 s each on 16 vCPUs (AMD EPYC).", "HSE06 single point, 6 runs (81 atoms): 16 to 50 s each on 16 vCPUs (AMD EPYC).", "r²SCAN relaxation, 5 runs (81 atoms): 27 to 73 s each on 16 vCPUs (AMD EPYC, Intel Xeon)."]}